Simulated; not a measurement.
{"formula": "Ba2MgRhO6", "space_group": "Fm-3m", "property": "refractive index and optical absorption", "method": {"name": "r²SCAN by independent particles, moved to HSE06's gap, without excitons, local fields, phonons or spin–orbit coupling", "program": "dft", "known_error": "We have no test on magnets, and in our tests on 54 other crystals with direct gaps over 1.2 eV, it missed the refractive index measured below the gap by 3% on average."}, "notes": ["The onsets share the error of HSE06's gap. In our one test on a magnet of a 4d or 5d metal HSE06's gap was about 2 eV wider than the measured one, and in 44 magnetic insulators of 3d metals it missed by 0.7 eV on average.", "The remaining notes are on the crystal's structure and ground state.", "r²SCAN can choose the wrong magnetic order, or give one to a crystal that really has none."], "caution": "Some of these results are doubtful; see the notes after them.", "structure": {"cell": {"a": 8.064}, "sites": [["Ba", "8c", 0.25, 0.25, 0.25], ["Mg", "4a", 0, 0, 0], ["Rh", "4b", 0.5, 0.5, 0.5], ["O", "24e", 0.2598, 0, 0]], "relaxed_in": "r²SCAN", "starting_structure": "a calculated one from the Alexandria database"}, "values": {"refractive_index_at_long_wavelengths": 2.9, "electronic_permittivity": 8.41, "refractive_index_at_589_nm": 2.54, "abbe_number": null, "onset_of_direct_absorption_at_1_per_μm_eV": 1.43, "onset_above_band_gap_eV": 0.43, "onset_of_direct_absorption_at_10_per_μm_eV": 1.65, "direct_absorption_at_589_nm_per_μm": 39, "efficiency_of_an_ideal_solar_cell_0.5_μm_thick_by_direct_absorption_percent": 22.3}, "ground_state": {"method": "r²SCAN", "program": "dft", "energy_above_hull_meV_per_atom": 0, "magnetic_order": "antiferromagnetic"}, "notes_on_the_results": {"notes": ["Every transition is moved up by 0.70 eV, which makes the least direct gap 1.00 eV, as in HSE06. That is also its band gap.", "The transition across r²SCAN's least direct gap is forbidden or nearly so: its Kane energy 2|p|²/m is under 0.01 eV. No transition at that point up to 3.0 eV higher has a mean Kane energy of 1 eV.", "Direct absorption that is under 1 per μm, but can still matter in a thick piece, begins at the least direct gap of 1.00 eV.", "Some polarisation reaches 1 per μm at 1.39 eV, and at 1.55 eV all of them do, a spread of 0.16 eV.", "Up to 8 eV, the mean ε₂, smoothed by 0.1 eV, has peaks of 16 at 1.8 eV, 3.8 at 5.5 eV and 4.5 at 6.6 eV.", "Light of 589 nm lies above the direct gap, so the index there is the real part of a complex one, which we haven't tested and which can change fast with the wavelength. The mean index doesn't rise from 656 nm to 486, where it is 3.44 and 2.38, so it has no Abbe number.", "Sunlight (AM1.5G) offers 48.5 mA/cm² above the band gap of 1.00 eV, of which a film 500 nm thick on a mirror, with no reflection at its front, absorbs 34.7. With only the radiative loss of a perfect absorber with that gap, a film's efficiency would be 22.3%. That is as uncertain as the absorption near the edge.", "The shift exceeds the gap that it corrects, so the strength of the absorption near the edge is uncertain. Where that absorption is strong, the index is uncertain too, even at long wavelengths. In a magnet one shift for all transitions is crude, and those within an ion's own shell, which colour many such crystals, are missing. Its magnetic order, with its orbitals, has less symmetry than the given structure, and so adds to any difference between polarisations. Domains, or warmth, would average that part out.", "The order of its spins splits polarisations that the given structure makes alike, so the spread of the onsets is unsure, and the birefringence may owe something to that order.", "HSE06 can hold up moments and open a false gap in a compound of a 4d or 5d metal that is really a metal, as many ruthenates and molybdates are.", "The remaining notes are on the crystal's structure and ground state.", "Without a U, the gap in r²SCAN of a compound with moments on an open d shell can be several times too narrow.", "The ground state leaves out spin–orbit coupling, which is strong on Rh, and can change or remove the moments, and with them the order and any gap."]}, "run_times": {"this_property": ["HSE06 single point, 2 runs (20 atoms, 32 k-points, spin-polarised): 27 to 33 s each on 16 vCPUs (AMD EPYC).", "PBEsol+U single point, 4 runs (20 atoms, 18 k-points, spin-polarised): 8 to 14 s each on 4 vCPUs (AMD EPYC), summing to 40 s.", "PBEsol+U search for the lowest filling of the orbitals (20 atoms, 18 k-points, spin-polarised, light settings): 7 s on 4 vCPUs (AMD EPYC).", "HSE06 single point with band energies (20 atoms, 32 k-points, bands at 3 k-points, spin-polarised): 38 s on 16 vCPUs (AMD EPYC).", "r²SCAN single point with independent-particle optics (20 atoms, 150 k-points, 75-point k-mesh for the optics, 171 bands, k·p interpolation between the k-points, spin-polarised): 40 s on 16 vCPUs (AMD EPYC).", "r²SCAN single point with independent-particle optics (20 atoms, 150 k-points, 1 k-point for the optics, 54 empty bands, spin-polarised): 25 s on 16 vCPUs (AMD EPYC).", "Together these used 47 vCPU-minutes."]}}